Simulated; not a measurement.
{"formula": "Mg5SeS4", "space_group": "I4/mmm", "property": "point defect", "of": {"defect": "Cl on S's site", "site": ["S", "4e", 0, 0, 0.1018]}, "method": {"name": "HSE06 supercell at one k-point, with the atoms held where r²SCAN left them after a search in PBEsol, and corrected for its size", "program": "VASP 6.6.1, with our DFT code for the band gap and the permittivities, and pydefect 0.10.1 for the correction", "known_error": "Twenty donors' levels were 0.13 eV from measured ones on average, but the eight deeper than 0.1 eV were 0.3 off and the worst 1.2."}, "notes": ["Charges from +1 to −1 were calculated, in a supercell of 90 atoms whose images lie 11.2 Å apart. There, at one mean-value k-point, away from Γ, VASP relaxed eleven defect structures with PBEsol, and then, with r²SCAN, the best at each charge that the defect held. A relaxation stops, often at its first step in the second functional, once it is predicted to gain under 4 meV more in the first or 8 meV in the second, and that gain is counted. One that runs out of steps may have up to 50 meV left. The size correction (after Kumagai and Oba) uses a static permittivity of 15.5 to 15.9 by axis. Of two sites it is on the one that is lowest at a charge of +1, by 0.10 eV in PBEsol. Its other charges were started only there, and on another site its levels may differ.", "Only the nearest neighbours are listed, so longer bonds may be left out.", "The remaining notes are on the crystal's structure and ground state.", "The gap in r²SCAN is typically 20 to 30% too narrow, by our tests."], "caution": "Some of these results are doubtful; see the notes after them.", "values": {"host_band_gap_eV": 3.51, "stable_charges": [1, 0], "transition_levels": [{"charges": "+1/0", "above_valence_band_eV": 3.49, "below_conduction_band_eV": 0.02, "kind": "shallow donor"}]}, "structure": {"cell": {"a": 3.722, "c": 26.274}, "sites": [["Mg", "2a", 0, 0, 0], ["Mg", "4e", 0, 0, 0.2003], ["Mg", "4e", 0, 0, 0.3964], ["Se", "2b", 0, 0, 0.5], ["S", "4e", 0, 0, 0.1018], ["S", "4e", 0, 0, 0.2989]], "relaxed_in": "r²SCAN", "starting_structure": "a calculated one from the Alexandria database"}, "ground_state": {"method": "r²SCAN", "program": "our DFT code", "energy_above_hull_meV_per_atom": 13, "magnetic_order": "none"}, "notes_on_the_results": {"notes": ["VASP then ran HSE06 on two of the defect's structures and on the perfect cell, with the atoms held. Those are the states that were stable in r²SCAN or might become so, and the hybrid hasn't tested any other charge. The valence-band top is the perfect cell's highest level, moved by r²SCAN's step from its k-point to the true top, and the gap of 3.5 eV is HSE06's by our DFT code.", "As the Fermi level rises through the gap, the defect's charge goes from +1 to 0. (+1/0) is shallow: no deeper state of its electron was found, and a hydrogen-like model with a calculated band mass of 0.35 free-electron masses binds it by roughly 0.019 eV. No negative state was found to be stable in the gap.", "Counting from the valence-band top, the study from r²SCAN's energies, in the same gap, has (+1/0) shallow, about 0.019 eV from the conduction-band bottom by a hydrogen-like model.", "At a charge of +1, it has 6 Mg at 2.69 to 2.94 Å, where S had 6 Mg at 2.59 to 2.68 Å.", "In HSE06 some of the charge is in a band at a charge of 0, so that state is left out.", "At a charge of −1 the extra electrons spread widely from each of the search's usual starting structures that settled in PBEsol, whose conduction band lies too low. So four distorted starting structures were relaxed again at a k-point where that band lies 0.25 eV higher. None gave a settled structure with those electrons localised in the gap. A DX centre isn't ruled out.", "These further numbers aren't settled. A state at a charge of 0 isn't counted, since some of the charge is in a band. If it is counted, then by HSE06's own states, at +1 and 0, (+1/0) lies 0.28 eV inside the conduction band. The energy of so spread an electron depends on the cell. At its one k-point, the perfect crystal's lowest empty level lies 0.47 eV above the conduction-band bottom, and the electron gains up to 0.08 eV by exchange with itself.", "A shallow level's depth isn't the hybrid's own, since the model takes its mass and permittivity from the study in r²SCAN. HSE06 often makes so wide a gap too narrow, by a few tenths of an eV or, in the widest, by over 2 eV, so levels may lie further from one edge or both than is given, and one just inside the true gap may be missed."]}, "run_times": {"this_property": ["Our DFT code, r²SCAN single point (10 atoms, 49 k-points): 6 s on 4 vCPUs (AMD EPYC).", "Our DFT code, HSE06 single point with band energies (10 atoms, 25 k-points, bands at 4 k-points): 22 s on 16 vCPUs (AMD EPYC).", "Our DFT code, r²SCAN single point with band energies (10 atoms, 144 k-points, bands at 4 k-points): 6 s on 4 vCPUs (AMD EPYC).", "Our DFT code, r²SCAN DFPT Γ-point phonons, permittivity and Born charges with their ground state (10 atoms, 49 k-points, further k-points of its own for the field's response): 23 s on 16 vCPUs (Intel Xeon).", "pydefect, finite-size charge corrections, 11 runs: 2 to 3 s each on 4 vCPUs (AMD EPYC), summing to 32 s.", "Its runs, timed or not, include those on the perfect crystal, and the semilocal search for the defect's structures."]}}